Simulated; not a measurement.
{"formula": "C10H10Cu3N4O12", "space_group": "P2_1/c", "property": "refractive index and optical absorption", "method": {"name": "r²SCAN+rVV10 by independent particles, moved to HSE06's gap, without excitons, local fields, phonons or spin–orbit coupling", "program": "dft", "known_error": "We have no test on magnets, and in our tests on 54 other crystals with direct gaps over 1.2 eV, it missed the refractive index measured below the gap by 3% on average."}, "notes": ["The onsets share the error of HSE06's gap. In our tests on nine magnetic oxides of copper, HSE06's gap was always wider than the measured one, by 1.4 eV on average.", "Coordinates of k are in the reciprocal axes of the conventional cell.", "The remaining notes are on the crystal's structure and ground state.", "r²SCAN binds monovalent Cu in oxides too weakly against divalent Cu and the metal, by about 0.1 eV for each Cu atom in our test against measurement. So it makes Cu₂O unstable against CuO and Cu, though the real one is stable.", "Without a U, the gap in r²SCAN+rVV10 of a compound with moments on an open d shell can be several times too narrow.", "r²SCAN+rVV10 can choose the wrong magnetic order, or give one to a crystal that really has none."], "caution": "Some of these results are doubtful; see the notes after them.", "values": {"refractive_index_at_long_wavelengths": 1.79, "electronic_permittivity": 3.22, "refractive_index_at_589_nm": 1.84, "refractive_index_at_589_nm_by_polarisation": {"at 8° from c": 1.55, "along b": 1.94, "nearly perpendicular to the bc plane": 1.98}, "birefringence_at_long_wavelengths": 0.387, "birefringence_at_589_nm": 0.428, "abbe_number": 25, "onset_of_direct_absorption_at_1_per_μm_eV": 3.65, "onset_above_band_gap_eV": 0.03, "onset_of_direct_absorption_at_10_per_μm_eV": 3.7, "direct_absorption_at_589_nm_per_μm": 0, "efficiency_of_an_ideal_solar_cell_0.5_μm_thick_by_direct_absorption_percent": 0.7}, "structure": {"cell": {"a": 11.614, "b": 9.601, "c": 6.673, "beta": 107.92}, "sites": [["Cu", "2a", 0, 0, 0], ["Cu", "4e", 0.3883, 0.0106, 0.168], ["C", "4e", 0.0337, 0.7261, 0.9005], ["C", "4e", 0.0933, 0.2375, 0.6063], ["C", "4e", 0.1875, 0.1426, 0.6445], ["C", "4e", 0.2867, 0.2257, 0.6522], ["C", "4e", 0.4171, 0.2008, 0.7112], ["O", "4e", 0.0782, 0.6147, 0.8662], ["O", "4e", 0.0918, 0.6567, 0.4378], ["O", "4e", 0.3128, 0.6224, 0.4396], ["O", "4e", 0.3215, 0.5969, 0.9092], ["O", "4e", 0.454, 0.0757, 0.7381], ["O", "4e", 0.4835, 0.1924, 0.2348], ["N", "4e", 0.1345, 0.132, 0.089], ["N", "4e", 0.2518, 0.1392, 0.117], ["H", "4e", 0.1845, 0.0321, 0.6692], ["H", "4e", 0.2284, 0.6422, 0.438], ["H", "4e", 0.2335, 0.5971, 0.8876], ["H", "4e", 0.3488, 0.7151, 0.4424], ["H", "4e", 0.3594, 0.558, 0.049]], "relaxed_in": "r²SCAN+rVV10", "starting_structure": "a measured one from the Crystallography Open Database"}, "ground_state": {"method": "r²SCAN+rVV10", "program": "dft", "energy_above_hull_meV_per_atom": 156, "magnetic_order": "ferrimagnetic", "kind_of_order_is_decided_in_this_method": false}, "notes_on_the_results": {"notes": ["Every transition is moved up by 2.04 eV, which makes the least direct gap 3.63 eV, as in HSE06. That is also its band gap, to within 0.02 eV.", "The transition across r²SCAN+rVV10's least direct gap, at the zone-boundary point k = (0.5, 0, 0), is weak: its Kane energy 2|p|²/m is 0.02 eV, as a mean over polarisations. The first transition at that point whose mean Kane energy is 1 eV or more lies 2.10 eV higher. But absorption is strong just above that gap, so the transition across the least direct gap doesn't describe the edge.", "Some polarisation reaches 1 per μm at 3.64 eV, and at 3.77 eV all of them do, a spread of 0.14 eV. The first polarisation lies perpendicular to the bc plane and the last at 3° from c, 86° apart.", "Up to 11 eV, the mean ε₂, smoothed by 0.1 eV, has peaks of 0.70 at 3.7 eV, 0.77 at 4.4 eV and 5.6 at 6.8 eV.", "The shift exceeds the gap that it corrects, so the strength of the absorption near the edge is uncertain. Where that absorption is strong, the index is uncertain too, even at long wavelengths. In a magnet one shift for all transitions is crude, and those within an ion's own shell, which colour many such crystals, are missing. Local fields would lower the index and the absorption most for light polarised perpendicular to its layers. In our tests on four layered semiconductors, that index less the one within the layers was 0.2 to 0.6 too high, so a large birefringence may be half the real one, and a small one many times too small or of the wrong sign.", "The remaining notes are on the crystal's structure and ground state.", "The magnetic order is undecided, since the lowest states are too close to rank with confidence."]}, "run_times": {"this_property": ["HSE06 single point with band energies (78 atoms, 12 k-points, bands at 6 k-points, spin-polarised): 86 s on 32 vCPUs (AMD EPYC).", "r²SCAN+rVV10 single point with independent-particle optics (78 atoms, 72 k-points, 378 bands, k·p interpolation between the k-points, spin-polarised): 3.4 min on 16 vCPUs (AMD EPYC).", "r²SCAN+rVV10 single point with independent-particle optics (78 atoms, 72 k-points, 1 k-point for the optics, 99 empty bands, spin-polarised): 3.5 min on 16 vCPUs (AMD EPYC).", "Together these used 2.6 vCPU-hours."]}}